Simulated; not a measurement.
{"formula": "C8H12O2", "space_group": "P2_1", "property": "spin–orbit splittings at the band edges", "method": {"name": "r²SCAN with spin–orbit coupling", "program": "dft", "known_error": "In our tests on 11 semiconductors with no atom heavier than tellurium, r²SCAN's split-off energies were typically 5% under the measured ones (in Carrier and Wei, arXiv:cond-mat/0403409), while its gaps are usually too narrow, and its spin splittings have had only one test against measurement (Sakano et al., arXiv:1205.3005)."}, "notes": ["The bands, and so the gap, were made self-consistent with spin–orbit coupling, with no atom moved.", "Coordinates of k are in the reciprocal axes of the conventional cell.", "The remaining notes are on the crystal's structure and ground state.", "In a crystal of molecules, the gap in r²SCAN+rVV10 was typically 35 to 45% narrower than by G₀W₀ in our tests."], "structure": {"cell": {"a": 7.528, "b": 6.239, "c": 7.671, "beta": 102.39}, "sites": [["C", "2a", 0.0179, 0, 0.2173], ["C", "2a", 0.0919, 0.0714, 0.7524], ["C", "2a", 0.0941, 0.6368, 0.355], ["C", "2a", 0.1407, 0.8627, 0.311], ["C", "2a", 0.1772, 0.4483, 0.8481], ["C", "2a", 0.2366, 0.2448, 0.7644], ["C", "2a", 0.321, 0.9472, 0.3834], ["C", "2a", 0.4181, 0.1646, 0.8715], ["H", "2a", 0.0646, 0.1604, 0.1936], ["H", "2a", 0.0766, 0.0304, 0.8875], ["H", "2a", 0.0945, 0.6287, 0.4984], ["H", "2a", 0.1359, 0.9255, 0.6947], ["H", "2a", 0.2036, 0.4329, 0.9947], ["H", "2a", 0.2509, 0.2838, 0.6285], ["H", "2a", 0.2603, 0.586, 0.8259], ["H", "2a", 0.3377, 0.4969, 0.3981], ["H", "2a", 0.349, 0.1082, 0.336], ["H", "2a", 0.4065, 0.1285, 1.0083], ["H", "2a", 0.4617, 0.0195, 0.8131], ["H", "2a", 0.5255, 0.284, 0.8791], ["O", "2a", 0.221, 0.4858, 0.3138], ["O", "2a", 0.4368, 0.8539, 0.4946]], "relaxed_in": "r²SCAN+rVV10", "starting_structure": "a measured one from the Crystallography Open Database"}, "values": {"r²SCAN_gap_without_the_coupling_eV": 3.4, "r²SCAN_gap_with_the_coupling_eV": 3.4, "valence_top_at": "near k = (0.5, 0.46, 0)", "conduction_bottom_at": "zone-boundary point k = (0.5, 0, 0)", "valence_spin_splitting_meV": 1, "conduction_spin_splitting_meV": 0, "conduction_spin_splitting_coefficient_α_eV_Å": "under 0.05"}, "ground_state": {"method": "r²SCAN+rVV10", "program": "dft", "energy_above_hull_meV_per_atom": 155, "magnetic_order": "none"}, "notes_on_the_results": {"notes": ["Without the coupling, neither edge is a threefold level that lies clear of the other bands, so no split-off energy is given.", "Spins at the valence edge: the band's two branches lie within 1 meV of each other. The edge lies 0.042 Å⁻¹ from the zone-boundary point k = (0.5, 0.5, 0), where time reversal makes them meet, and 3.7 meV higher than the band there. That is more than the splitting, so the edge has been moved by something else, and no linear coefficient describes it.", "Spins at the conduction edge: the band's two branches lie within 1 meV of each other. Near the zone-boundary point k = (0.5, 0, 0) they have no splitting that is linear in k, or one with a coefficient under 0.05 eV Å.", "The remaining notes are on the crystal's structure and ground state.", "Its volume ends 10% smaller than in the measured structure from which it began. The calculation leaves out thermal and zero-point expansion."]}, "run_times": {"this_property": ["r²SCAN single point (44 atoms, 24 k-points): 15 s on 4 vCPUs (Intel Xeon).", "r²SCAN single point (44 atoms, 120 k-points): 21 s on 16 vCPUs (Intel Xeon).", "r²SCAN single point with band energies, 3 runs (44 atoms, 24 k-points): from 11 s (bands at 38 k-points) to 29 s (bands at 63 k-points) on 16 vCPUs, summing to 66 s.", "r²SCAN+SOC single point with band energies (44 atoms, 24 k-points, with a search for the band edges over many further k-points): 97 s on 16 vCPUs (Intel Xeon).", "Together these used 50 vCPU-minutes."]}}